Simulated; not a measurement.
{"film": "amorphous In–Ga–Zn oxide (In:Ga:Zn = 1:4:1)", "defect": "one added H", "method": "Plane-wave PAW DFT in VASP 6.6.1, with the potentials In_d, Ga_d_GW, Zn, O and H, at 450 eV, in a periodic amorphous cell of about 72 metal atoms, made self-consistent at the one k-point (¼, ¼, ¼). Each run begins with a rough one in PBEsol, which in a charged cell gives a BRMIX warning, as it starts from neutral atoms. Every run is a single point at a structure that r²SCAN relaxed in our DFT code, in a cell that a learned potential had quenched. A defect's structure is a minimum from a search about one site. It needn't be the lowest there, nor its charge the stable one. The cell has one defect for about 100 O, and a uniform background cancels any charge. Its O are matched to the perfect film's by the least movement, which also names any vacant site, and a distance from the defect is from the nearest of that site and its H. r²SCAN and LAK are meta-GGAs, and HSE06 is a screened hybrid. A shift is a core electron's binding energy, as XPS sees it, less its element's mean in the perfect cell. An initial-state shift has no hole, and is that of the depth of r²SCAN's 1s level, for the metals too. A shift with the hole comes from the cost in total energy of taking an electron from one atom's O 1s, In 3d, Ga 2p or Zn 2p shell and out of the cell, while the valence electrons relax, without spin, and the atoms and the other core electrons are held. That cost less the 1s level's depth is set against its mean over eight O, or two atoms of that metal, drawn at random from the perfect cell, and the difference is added to the initial-state shift. A defect's cell is aligned with the perfect one on the levels of the half of the atoms that lie furthest from the defect. The atoms described are any hydroxyl's O, the nearest metal to any H on metal and, where electrons are trapped, the nearby metal or pair of metals whose spheres gain most s electrons in r²SCAN. Beside an H, those must also match the metals that hold the electrons in our DFT code. If that leaves no O or no metal, the most changed one is added, which is that within 4 Å whose 1s level the defect moves most, up or down. In, Ga and Zn count as bonded to O within 2.65, 2.35 and 2.5 Å, and to H within 2.45, 2.2 and 2.25, and H to O within 1.3.", "film's_making": "The film is modelled by 8 cubic, periodic and stoichiometric cells of 174 atoms, with no surface and no hydrogen of their own. A learned potential cooled each from a melt, at 10 K/ps from 1,900 to 700 K, at no pressure. r²SCAN relaxed the cells to zero pressure, though a cube keeps a shear stress of about 1 GPa, and aged them: it put a vacancy (neutral, and +2) or a proton at each O, or a hydride beside each metal atom, relaxed, undid that and relaxed again, and kept any form that was over 0.04 eV lower with no O–O or metal–metal bond. A wider search can still find lower ones. A sputtered or ALD film isn't made so, and its structure may differ.", "known_errors": "An initial-state shift can have the wrong sign beside a defect: in our first 450 or so defects, r²SCAN's hole added 0.4 to 1.0 eV at a hydroxyl, and took 0.3 to 1.0 eV from a metal with trapped electrons, 0.2 ± 0.1 from a hydride's metal and 0.1 ± 0.2 from an O beside a vacancy. Beside a charged defect that was alone, with no free carriers, the shifts would be roughly 0.2 eV higher for each positive charge and lower for each negative one, which can be 100% of them, and that isn't added. The few drawn atoms leave the zero of the shifts with a hole unsure by about 0.04 eV, or 8% of a shift of 0.5 eV. In five defects' cells, a cutoff of 600 eV or four k-points moved r²SCAN's shifts by at most 0.01 eV, or 2% of their mean size. Between gases, such shifts were within about 5% of those of PySCF with all electrons, though each metal had only two or three gases. No larger cell was tried, and no second code has repeated a film.", "lab_check": "Against hydroxyls' measured O 1s shifts in eight crystalline hydroxides and oxyhydroxides, r²SCAN's were 14% (0.16 eV) off on average, mostly too small, which passes our bar of 25%. LAK's and HSE06's were 12% off. In amorphous InGaZnO₄, ZnGa₂O₄ and ZnAl₂O₄, seven separations of O 1s from a metal's line, less the same in that metal's own oxide, were 92% (0.23 eV) off in r²SCAN, which misses that bar, though the sources themselves scatter by 0.1 to 0.3 eV. The shifts of metal–metal bonds in GaSe and InSe had the right sign and were 33% too small, but are too few for a test. No shift at a vacancy or a hydride was checked.", "series": "XPS shifts: added H atoms in amorphous In–Ga–Zn oxide (In:Ga:Zn = 1:4:1)", "cell": {"name": "cell 3, site 107", "atoms_with_no_defect": "In12 Ga48 Zn12 O102", "side_Å": 12.95, "film's_density_g/cm³": 5.53}, "charge": "−1", "hydrogen_is": "a hydroxyl", "atoms_within_4_Å_of_the_defect_or_described_below,_by_their_numbers_in_this_cell,_xyz_in_Å": "H 174: 0.00 0.00 0.00; O 109: -0.94 -0.21 0.02; O 107: -0.10 2.17 0.86; O 172: 0.54 1.03 -2.06; Ga 45: 2.28 -0.69 0.18; Zn 60: -1.08 -2.12 0.39; Ga 40: -1.89 1.61 0.54; Ga 23: 1.07 2.20 -0.71; O 113: 2.35 1.21 0.25; In 8: -1.46 0.34 -2.38; In 7: 0.98 -2.04 -1.85; O 133: -1.15 -1.70 -2.37; O 103: 0.10 0.19 3.16; O 89: -2.63 1.55 -1.15; O 130: -2.52 0.65 1.97; Ga 55: 0.42 1.94 2.64; O 99: 2.45 -1.12 2.05; O 165: -1.20 -2.21 2.34; Ga 37: -1.59 -0.56 3.03; O 87: 0.08 -3.51 -0.33; O 114: -2.91 -2.35 -0.23", "about_this_form": ["Its H is bonded as at charge +1, and metals nearby trap the two further electrons. Except in Ga-rich films with no In, such forms nearly always lie over their site's form at +1 in HSE06, even with the Fermi level at the conduction edge."], "atoms": [{"line": "O 1s of atom 109", "is": "a hydroxyl's O", "neighbours_(and_how_many_O_each_metal_has)": "Zn at 1.96 Å (4 O), Ga at 2.12 Å (5 O), In at 2.52 Å (6 O); H at 0.961 Å", "from_the_defect_Å": 0.96, "in_the_perfect_film": "Ga at 1.80 Å (4 O), Zn at 1.97 Å (4 O), In at 2.12 Å (6 O)", "moved_from_there_Å": 2.01, "initial-state_shift_in_r²SCAN_eV": -0.04, "of_which_the_change_from_the_perfect_film_eV": 0.23, "shift_with_the_hole_eV": {"r²SCAN": 0.41, "LAK": 0.5, "HSE06": 0.37}}, {"line": "Ga 2p of atom 45", "is": "a metal with a share of the trapped electrons", "neighbours": "O at 1.89, 1.90 and 1.93 Å; nearest metal In at 2.76 Å", "from_the_defect_Å": 2.39, "in_the_perfect_film": "O at 1.80, 1.84, 1.84 and 1.85 Å; nearest metal Ga at 3.15 Å", "moved_from_there_Å": 0.42, "s_electrons_gained_in_r²SCAN": 0.12, "initial-state_shift_in_r²SCAN_eV": 0.17, "of_which_the_change_from_the_perfect_film_eV": 0.31, "shift_with_the_hole_eV": {"r²SCAN": -0.34, "LAK": -0.35, "HSE06": -0.35}}, {"line": "In 3d of atom 7", "is": "a metal with a share of the trapped electrons", "neighbours": "O at 2.20, 2.22, 2.26, 2.30 and 2.43 Å; nearest metal Ga at 2.76 Å", "from_the_defect_Å": 2.92, "in_the_perfect_film": "O at 2.12, 2.15, 2.16, 2.18, 2.22 and 2.42 Å; nearest metal Zn at 2.97 Å", "moved_from_there_Å": 0.24, "s_electrons_gained_in_r²SCAN": 0.09, "initial-state_shift_in_r²SCAN_eV": 0.18, "of_which_the_change_from_the_perfect_film_eV": 0.26, "shift_with_the_hole_eV": {"r²SCAN": -0.35, "LAK": -0.31, "HSE06": -0.4}}], "other_atoms_within_4_Å": {"columns": "the atom (and its neighbours), its distance from the defect in Å, its initial-state shift in r²SCAN, and the change in that from the perfect film, in eV", "rows": ["O 107 (Ga3) 2.34 -0.03 -0.32", "O 172 (InGa2) 2.37 -0.47 -0.12", "Zn 60 (4 O) 2.41 -0.28 -0.17", "Ga 40 (5 O, was 4 O) 2.54 -0.37 -0.25", "Ga 23 (5 O, was 4 O) 2.54 -0.12 0.03", "O 113 (Ga3) 2.66 0.26 -0.12", "In 8 (6 O, was 5 O) 2.82 -0.59 -0.15", "O 133 (In2Ga) 3.14 -0.76 -0.21", "O 103 (Ga3) 3.17 0.15 -0.03", "O 89 (In2Ga) 3.26 -0.48 -0.39", "O 130 (InGa2) 3.26 -0.32 -0.23", "Ga 55 (4 O) 3.30 -0.09 -0.09", "O 99 (Ga3) 3.39 0.22 -0.07", "O 165 (Ga2Zn) 3.44 0.11 -0.08", "Ga 37 (4 O) 3.47 -0.03 -0.09", "O 87 (InGaZn2) 3.53 -0.21 0.16", "O 114 (Ga2Zn) 3.75 -0.26 -0.19"]}, "initial-state_shifts_in_r²SCAN_of_the_cell's_101_O_other_than_a_hydroxyl's": {"mean_change_from_the_perfect_film_of_the_11_within_4_Å_eV": -0.14, "greatest_eV": {"here": 0.83, "at_the_same_sites_in_the_perfect_film": 0.74}, "number_over_+0.8_eV": {"here": 1, "at_the_same_sites_in_the_perfect_film": 0}}, "rough_addition_to_the_shifts_beside_the_defect_if_it_were_alone,_with_no_background_or_free_carriers,_as_a_point_charge_in_the_film's_calculated_static_permittivity_eV": -0.22, "mean_seconds_for_one_hole_on_16_vCPUs,_with_the_last_two_starting_from_r²SCAN's_orbitals": {"the start in PBEsol": 265, "r²SCAN": 434, "LAK": 452, "HSE06": 2845}, "run_times": ["r²SCAN ground state, with core levels and field gradients, in VASP, 2 runs (174 to 175 atoms): 609 to 761 s each on 16 vCPUs (AMD EPYC).", "single points with a core hole in r²SCAN, then LAK, then HSE06, in VASP, 3 runs (175 atoms): 2,767 to 5,100 s each on 16 vCPUs (AMD EPYC, Intel Xeon).", "LAK ground state, with core levels and field gradients, in VASP (175 atoms): 754 s on 16 vCPUs (Intel Xeon).", "HSE06 ground state, with core levels and field gradients, in VASP (175 atoms): 3,099 s on 16 vCPUs (Intel Xeon)."]}